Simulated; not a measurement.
{"material": "amorphous SiO₂/largely crystalline HfO₂ with an oxide layer of 75% Sc and 25% Mg", "family": "dipole layers between amorphous silica and largely crystalline hafnia", "design": {"dopant": "Mg", "codopant": "Sc", "share": 75}, "added_cations_1e14_per_cm2": {"Mg": 1.81, "Sc": 5.44}, "method": "Learned potentials made this structure. NEP89 quenched the two films, and PET-MAD relaxed them, and then, with every mass set to 25 u, melted the middle of the stack at 5000 K, held it at 3200 K for 4.5 ps, cooled it to 1400 K in 9 ps and then to 100 K, and relaxed it. r²SCAN at 500 eV (PAW, Γ point, dipole correction) then relaxed it for up to 12 steps, towards 0.12 eV/Å. Atoms tagged 0 stayed where the potentials put them, and those tagged 2 moved as one body. The undoped stacks' and crystalline oxides' values were calculated beforehand in the DFT code, with the same PAW files. A threshold shift is the vacuum step of a blank, which is the same stack with a layer of HfO₂, less this stack's.", "check_against_measurements": "This method missed its check: for six elements, differences between mean shifts were 0.32 V off, where 0.25 was allowed and predicting no change gives 0.44. That supports a large change's direction, and not its size. The other quantities are unchecked. Measured with Sc alone, in other stacks: −0.05 V for a whole film of its oxide, with fixed charge taken out (Adachi et al., ECS Transactions 11(4), 157, 2007).", "limits": "There is no silicon channel, gate metal or fixed charge, and the layer was put at the interface by hand. The potentials have no explicit long-range electrostatics. PET-MAD's energies favour large dipoles more than r²SCAN's do, so it probably exaggerates differences between layers. The slab's free faces can set its gap. The melt's height is fixed by an assumed volume for each oxide, which the added thickness mostly repeats.", "note": "This is one small glass. Its step scatters from glass to glass by 0.6 to 1.2 V, depending on the layer, so only the mean of many is a prediction. A state's shares are as the DFT code divides it among the atoms, and another division would give other shares.", "zero_of_the_shifts": "The blank only adds HfO₂ to HfO₂, which should shift nothing, yet its vacuum step lies 0.26 ± 0.05 V from that of the stack with no layer, for an unknown cause. So the zero of these shifts is unsure by about that much, and those from the blank were mostly more negative than the measured ones. This layer's mean shift is negative from the blank and positive from the stack with no layer, so the calculation doesn't show which way it moves a threshold.", "threshold_shift_of_all_cells_V": {"mean": -0.183, "standard_error": 0.07, "cells": 128, "mean_from_the_stack_with_no_layer": 0.082}, "r2SCAN": {"vacuum_step_hafnia_less_silica_eV": -2.042, "slab_gap_eV": 3.415, "highest_filled_state_shares": {"Si": 0.0, "O": 0.93, "Hf": 0.03, "Sc": 0.02, "Mg": 0.01}, "lowest_empty_state_shares": {"Si": 0.0, "O": 0.39, "Hf": 0.61, "Sc": 0.0, "Mg": 0.0}, "threshold_shift_V": 0.794, "largest_force_left_eV_per_angstrom": 0.161, "dopants": {"Mg": {"effective_coordination_number": 4.4, "oxygen_bond_angstrom": 2.05, "share_of_its_oxygens_on_Si": 0.2, "share_of_its_oxygens_on_Hf": 0.9}, "Sc": {"effective_coordination_number": 4.97, "oxygen_bond_angstrom": 2.096, "share_of_its_oxygens_on_Si": 0.48, "share_of_its_oxygens_on_Hf": 0.57}}, "Si_O_Si_bridges": 41, "oxygens_on_one_Si": 14, "O_O_bonds": 0}, "structure_from_the_learned_potentials": {"cell_angstrom": [10.5, 10.5, 29.0], "elements": "Si O O O O O O Si O Si O O Si O Si Si O O O O O O O Si O Si Si Si O Si O O Si O Si O O O Si Si O O O O O O Si Si O O O O O O Si Si O O O O O Si Si O O O O Si O Si O Si Hf O O Hf O O Hf Hf Hf O O Hf O O Hf O O O O O O Hf Hf O O Hf O O O O O O O O Hf O O Hf O O Hf Hf O O Hf O O O O O O Hf O Hf O O O Hf O O O Hf Hf Hf Hf O O O O O Hf Hf O Sc O O Mg Sc O O O Sc Sc O Sc O Mg O O O Sc", "tags": "1110101010101110100110010101011000111110100101100001110011010011010000012111122211122211212122121112111211122212212212112221211112122121212122221111111111111111111", "positions_angstrom": [[8.78, 6.371, 13.164], [2.8, 9.885, 11.094], [9.604, 1.842, 14.333], [4.388, 4.452, 6.306], [1.514, 7.571, 11.508], [7.135, 4.186, 6.239], [10.167, 3.679, 16.108], [8.097, 5.47, 6.614], [5.014, 2.368, 14.619], [2.338, 1.19, 6.05], [7.88, 4.222, 10.518], [5.652, 2.505, 7.683], [5.568, 7.715, 9.904], [6.756, 6.6, 10.181], [0.114, 2.154, 15.577], [0.326, 8.301, 8.675], [6.468, 1.143, 10.068], [5.387, 7.601, 8.284], [7.51, 8.94, 7.217], [6.866, 3.741, 15.683], [3.896, 7.086, 16.221], [2.685, 3.723, 8.018], [7.8, 0.941, 7.808], [0.64, 2.247, 11.254], [9.202, 10.196, 5.662], [8.567, 3.712, 11.933], [0.176, 9.542, 5.993], [3.672, 5.696, 15.398], [9.549, 5.746, 5.913], [3.28, 0.928, 11.156], [9.566, 6.502, 11.721], [5.148, 8.707, 6.022], [6.307, 1.23, 8.455], [0.181, 9.492, 7.607], [2.636, 8.357, 10.575], [2.138, 9.744, 14.314], [9.82, 8.278, 9.893], [4.037, 7.532, 10.506], [7.314, 5.248, 9.394], [5.132, 10.328, 6.278], [7.849, 2.388, 12.521], [1.743, 5.409, 6.078], [5.978, 4.854, 8.52], [10.205, 3.485, 11.775], [0.517, 6.892, 7.885], [3.442, 1.688, 9.722], [5.283, 3.826, 15.279], [0.481, 6.482, 6.311], [0.49, 7.967, 5.525], [2.345, 2.781, 5.593], [3.814, 0.568, 5.733], [6.009, 9.142, 10.565], [1.876, 8.502, 9.174], [10.283, 0.918, 11.379], [2.765, 4.144, 6.448], [6.256, 7.944, 6.953], [8.281, 4.83, 13.099], [4.079, 4.298, 16.426], [8.501, 5.274, 8.19], [4.732, 0.751, 11.926], [6.557, 0.323, 5.615], [7.849, 10.387, 6.546], [6.163, 0.092, 11.312], [10.139, 8.977, 12.421], [1.267, 0.123, 5.421], [1.014, 2.624, 9.717], [5.297, 0.058, 7.904], [2.272, 2.344, 8.763], [1.971, 1.234, 7.634], [5.749, 4.013, 7.129], [7.004, 6.656, 6.334], [10.374, 7.829, 11.351], [9.887, 2.213, 23.144], [4.646, 0.772, 19.308], [7.072, 3.997, 20.0], [0.148, 5.742, 19.362], [7.494, 2.266, 17.932], [3.489, 3.962, 23.571], [2.047, 7.461, 22.049], [4.638, 5.71, 23.137], [2.993, 4.162, 18.319], [6.946, 5.595, 17.865], [1.568, 7.449, 19.697], [9.885, 5.712, 23.153], [5.887, 5.711, 21.552], [5.929, 0.46, 23.518], [0.451, 2.176, 19.44], [1.763, 4.058, 19.947], [8.738, 7.464, 23.579], [2.175, 5.493, 14.933], [8.741, 0.469, 23.579], [1.697, 1.888, 15.18], [8.738, 3.961, 23.574], [4.636, 9.208, 23.143], [0.072, 9.198, 19.491], [0.637, 9.206, 21.567], [5.312, 9.524, 14.618], [3.309, 0.731, 14.682], [7.155, 7.838, 16.087], [0.68, 3.964, 23.517], [4.013, 8.864, 18.371], [3.891, 6.024, 18.77], [9.802, 3.84, 19.055], [3.165, 9.209, 21.755], [6.631, 7.494, 19.668], [9.436, 5.996, 17.478], [2.487, 7.522, 17.786], [8.416, 2.214, 21.755], [0.681, 0.462, 23.517], [7.302, 7.463, 22.046], [7.556, 0.454, 15.527], [3.489, 7.46, 23.57], [9.888, 9.212, 23.154], [5.741, 5.531, 19.416], [8.415, 9.215, 21.768], [3.161, 5.711, 21.754], [7.211, 9.072, 14.502], [0.644, 2.211, 21.562], [4.739, 3.611, 19.088], [10.213, 1.119, 16.815], [0.635, 5.715, 21.566], [3.168, 2.21, 21.761], [5.93, 3.967, 23.518], [6.201, 2.218, 19.462], [3.49, 0.459, 23.574], [5.674, 9.433, 19.479], [1.772, 0.464, 19.997], [1.534, 5.58, 17.766], [1.486, 9.446, 17.974], [7.303, 0.464, 22.051], [9.479, 7.402, 19.663], [8.414, 5.714, 21.764], [5.929, 7.457, 23.513], [7.969, 7.483, 17.865], [7.3, 3.964, 22.046], [2.967, 0.382, 18.309], [4.636, 2.211, 23.15], [2.16, 1.85, 11.964], [5.89, 2.217, 21.567], [3.769, 0.261, 16.493], [0.679, 7.463, 23.527], [5.89, 9.207, 21.56], [2.051, 3.96, 22.045], [2.052, 0.46, 22.046], [2.103, 2.261, 18.11], [8.25, 0.423, 17.487], [6.667, 9.495, 17.821], [7.073, 0.415, 19.984], [0.187, 9.64, 16.442], [7.334, 2.103, 14.454], [7.236, 10.376, 12.551], [9.651, 9.473, 14.751], [9.969, 6.54, 14.288], [8.365, 4.116, 17.401], [0.68, 8.363, 14.127], [9.313, 9.093, 17.771], [0.401, 5.708, 15.868], [9.753, 0.586, 19.418], [5.059, 8.835, 16.426], [1.084, 7.717, 16.197], [7.654, 7.487, 13.341], [4.886, 5.189, 14.414], [9.32, 0.333, 12.924]]}, "structure_after_r2SCAN": {"cell_angstrom": [10.5, 10.5, 29.0], "elements": "Si O O O O O O Si O Si O O Si O Si Si O O O O O O O Si O Si Si Si O Si O O Si O Si O O O Si Si O O O O O O Si Si O O O O O O Si Si O O O O O Si Si O O O O Si O Si O Si Hf O O Hf O O Hf Hf Hf O O Hf O O Hf O O O O O O Hf Hf O O Hf O O O O O O O O Hf O O Hf O O Hf Hf O O Hf O O O O O O Hf O Hf O O O Hf O O O Hf Hf Hf Hf O O O O O Hf Hf O Sc O O Mg Sc O O O Sc Sc O Sc O Mg O O O Sc", "tags": "1110101010101110100110010101011000111110100101100001110011010011010000012111122211122211212122121112111211122212212212112221211112122121212122221111111111111111111", "positions_angstrom": [[8.517, 6.374, 13.0], [2.755, 9.879, 11.146], [8.986, 1.886, 14.373], [4.388, 4.452, 6.306], [1.39, 7.618, 11.52], [7.135, 4.186, 6.239], [9.384, 3.872, 16.08], [8.097, 5.47, 6.614], [4.141, 2.531, 14.458], [2.338, 1.19, 6.05], [7.855, 4.199, 10.453], [5.652, 2.505, 7.683], [5.515, 7.699, 9.907], [6.716, 6.594, 10.185], [-0.632, 2.366, 15.638], [0.326, 8.301, 8.675], [6.46, 1.132, 10.058], [5.387, 7.601, 8.284], [7.51, 8.94, 7.217], [6.226, 3.684, 15.464], [3.307, 7.244, 16.175], [2.685, 3.723, 8.018], [7.8, 0.941, 7.808], [0.561, 2.214, 11.255], [9.202, 10.196, 5.662], [8.437, 3.668, 11.884], [0.176, 9.542, 5.993], [3.121, 5.835, 15.373], [9.549, 5.746, 5.913], [3.235, 0.917, 11.189], [9.429, 6.473, 11.63], [5.148, 8.707, 6.022], [6.307, 1.23, 8.455], [0.181, 9.492, 7.607], [2.576, 8.353, 10.615], [1.476, 10.107, 14.134], [9.768, 8.279, 9.844], [3.978, 7.521, 10.514], [7.304, 5.266, 9.376], [5.132, 10.328, 6.278], [7.617, 2.369, 12.365], [1.743, 5.409, 6.078], [5.978, 4.854, 8.52], [10.086, 3.406, 11.812], [0.517, 6.892, 7.885], [3.394, 1.687, 9.767], [4.65, 3.908, 15.136], [0.481, 6.482, 6.311], [0.49, 7.967, 5.525], [2.345, 2.781, 5.593], [3.814, 0.568, 5.733], [5.934, 9.144, 10.542], [1.857, 8.522, 9.197], [10.248, 0.868, 11.396], [2.765, 4.144, 6.448], [6.256, 7.944, 6.953], [8.123, 4.799, 13.022], [3.539, 4.432, 16.385], [8.501, 5.274, 8.19], [4.699, 0.79, 11.895], [6.557, 0.323, 5.615], [7.849, 10.387, 6.546], [6.076, 0.093, 11.273], [9.855, 8.938, 12.371], [1.267, 0.123, 5.421], [1.012, 2.607, 9.748], [5.297, 0.058, 7.904], [2.272, 2.344, 8.763], [1.971, 1.234, 7.634], [5.749, 4.013, 7.129], [7.004, 6.656, 6.334], [10.245, 7.816, 11.318], [9.116, 2.363, 23.055], [4.008, 0.923, 19.091], [6.386, 4.151, 19.91], [-0.497, 5.854, 19.286], [6.792, 2.406, 17.851], [2.718, 4.112, 23.481], [1.276, 7.611, 21.96], [3.866, 5.86, 23.048], [2.337, 4.297, 18.25], [6.289, 5.753, 17.772], [0.92, 7.6, 19.644], [9.114, 5.862, 23.063], [5.116, 5.861, 21.463], [5.158, 0.61, 23.429], [-0.247, 2.274, 19.303], [1.068, 4.209, 19.854], [7.966, 7.614, 23.49], [1.61, 5.602, 14.958], [7.97, 0.619, 23.49], [0.944, 2.304, 15.193], [7.967, 4.111, 23.485], [3.865, 9.358, 23.053], [-0.574, 9.367, 19.416], [-0.134, 9.356, 21.478], [5.062, 9.162, 14.483], [2.425, 1.234, 14.543], [7.223, 7.781, 15.945], [-0.091, 4.114, 23.428], [3.329, 9.057, 18.275], [3.234, 6.19, 18.705], [9.117, 3.949, 18.991], [2.394, 9.359, 21.666], [5.958, 7.633, 19.659], [8.857, 6.081, 17.496], [1.874, 7.663, 17.752], [7.645, 2.364, 21.666], [-0.09, 0.612, 23.428], [6.531, 7.613, 21.956], [6.95, 0.512, 15.497], [2.718, 7.61, 23.48], [9.117, 9.362, 23.065], [5.076, 5.693, 19.329], [7.644, 9.365, 21.679], [2.39, 5.861, 21.664], [6.934, 8.941, 14.378], [-0.128, 2.361, 21.472], [4.051, 3.777, 19.068], [9.575, 1.344, 16.903], [-0.136, 5.865, 21.476], [2.396, 2.36, 21.671], [5.159, 4.117, 23.428], [5.503, 2.37, 19.374], [2.718, 0.609, 23.484], [5.012, 9.544, 19.349], [1.111, 0.622, 19.881], [0.91, 5.719, 17.706], [0.829, 9.604, 17.889], [6.532, 0.614, 21.962], [8.843, 7.554, 19.583], [7.643, 5.864, 21.675], [5.158, 7.607, 23.424], [7.415, 7.589, 17.829], [6.529, 4.114, 21.956], [2.308, 0.54, 18.14], [3.865, 2.361, 23.06], [2.098, 1.82, 12.062], [5.119, 2.367, 21.478], [3.055, 0.437, 16.266], [-0.092, 7.613, 23.438], [5.119, 9.357, 21.471], [1.28, 4.11, 21.955], [1.281, 0.61, 21.957], [1.468, 2.424, 17.999], [7.483, 0.517, 17.419], [5.965, 9.432, 17.637], [6.364, 0.528, 19.847], [-0.502, 9.778, 16.405], [6.893, 2.067, 14.267], [7.079, 10.384, 12.562], [9.204, 9.61, 14.638], [9.599, 6.671, 14.189], [7.696, 4.25, 17.376], [0.3, 8.472, 14.13], [8.654, 9.308, 17.754], [-0.194, 5.847, 15.844], [9.063, 0.72, 19.454], [4.32, 9.134, 16.214], [0.508, 7.865, 16.157], [7.318, 7.415, 13.106], [4.296, 5.322, 14.346], [9.1, 0.343, 12.875]]}, "run_times": ["melt and quench of 2 cells with the learned potential PET-MAD, 64 runs (163 atoms): 2,967 to 6,470 s each on 4 vCPUs (AMD EPYC, Intel Xeon).", "r²SCAN relaxation, 128 runs (163 atoms): 99 to 826 s each on 16 vCPUs (AMD EPYC, Intel Xeon).", "HSE06 single point, 4 runs (163 atoms): 669 to 952 s each on 16 vCPUs (Intel Xeon)."]}